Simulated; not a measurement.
{"formula": "La2ZnAl7", "space_group": "P-4m2", "property": "Bader charges", "method": {"name": "r²SCAN, with Bader's analysis of an all-electron density by linearised augmented plane waves (LAPW), on the structure that was relaxed by PAW", "program": "The DFT code, after a first analysis in the DFT code", "known_error": "LAPW is used since a first analysis by PAW showed a very flat density between the atoms. There a small change of the density can create, remove or multiply the electrons outside the atoms, and the DFT code warns that even a small error or strain can change an atom's charge by over 1 e. We give no figure for LAPW's own error, and these values are for one functional, one volume and one k-mesh, and for its default basis. A larger basis can still change or remove a faint maximum."}, "notes": ["Sites are numbered by element in the order of the structure's list, and are given only where an element's atoms differ by 0.05 e or more.", "A Bader charge is not an oxidation state: in a salt it's usually smaller, and in an alloy it also counts how the atoms share the space.", "Our own script averages the atoms' charges, and gives any maximum of the density on a bond between two like atoms of a non-metal or metalloid to those atoms.", "Electrons between the atoms, as in an electride, count as an atom's unless the density has a maximum there."], "values": {"mean_charges_e": {"La": 1.35, "Zn": -0.88, "Al": -0.26}, "charges_of_unlike_sites_e": {"Al1": -0.05, "Al2": -0.07, "Al3": -0.06, "Al4": -0.87, "Al5": 0.05}, "mean_basin_volumes_Å3": {"La": 23.8, "Zn": 21.6, "Al": 20.0}}, "structure": {"cell": {"a": 4.359, "c": 11.023}, "sites": [["La", "2g", 0, 0.5, 0.2485], ["Zn", "1a", 0, 0, 0], ["Al", "1b", 0.5, 0.5, 0], ["Al", "1c", 0.5, 0.5, 0.5], ["Al", "1d", 0, 0, 0.5], ["Al", "2g", 0, 0.5, 0.6372], ["Al", "2g", 0, 0.5, 0.8691]], "relaxed_in": "r²SCAN", "starting_structure": "a calculated one from the Alexandria database"}, "ground_state": {"method": "r²SCAN", "program": "dft", "energy_above_hull_meV_per_atom": 27, "magnetic_order": "none"}, "notes_on_the_results": {"notes": ["LAPW finds no maxima of the density that belong to no atom, but a small change of the density could create some.", "A run by PAW on the same build, with a cutoff of 700 eV, has no electrons outside the atoms, and the same charges within 0.02 e.", "The remaining notes are on the crystal's structure and ground state.", "Another structure of this formula, one built by analogy with a form of La₂CuAl₇, in space group P4mm, lies 23 meV per atom below the crystal."]}, "run_times": {"this_property": ["r²SCAN single point with Bader charges (10 atoms, 384 k-points): 44 s on 4 vCPUs (AMD EPYC).", "r²SCAN all-electron LAPW single point with Bader charges (10 atoms, 384 k-points): 3.2 min on 4 vCPUs (Intel Xeon).", "r²SCAN single point with Bader charges (10 atoms, 384 k-points, 700 eV cutoff): 37 s on 4 vCPUs (Intel Xeon).", "Together these used 18 vCPU-minutes."]}}